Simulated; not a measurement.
{"formula": "YWO4", "space_group": "C2", "property": "infrared spectrum", "method": {"name": "r²SCAN+U (U = 3 eV on W), from the harmonic vibrations at Γ and the Born charges, with those charges from Berry phases, and with the electronic permittivity in HSE06", "program": "dft", "known_error": "In our tests of r²SCAN on 200 measured infrared and Raman lines of 41 crystals, half of the frequencies were within 1.6% and nine in ten within 7%, soft ones worst, but no intensity was compared with a measurement; none of those tests was on a magnet."}, "notes": ["In our tests HSE06's electronic permittivity was 5% below the measured one in MnO, and 7 to 25% below PBEsol+U's in four oxides.", "By symmetry, the optical modes are 15A + 18B, seen in both Raman and infrared spectra.", "Only a few kinds of bond are examined in naming a mode's motion, so it may also stretch others.", "The lines are at their harmonic, transverse frequencies. Stability away from Γ wasn't calculated. Intensities are areas, averaged over directions and for a mole of the formula as it's written. A relative one has the largest as 100. Brackets give the direction of the field that is absorbed. Only the main shares of the kinetic energy are given.", "The values leave out spin–orbit coupling.", "The remaining notes are on the crystal's structure and ground state.", "The gap in r²SCAN+U may be too narrow, but a U on Mo or W can also open a gap in a crystal that is really a metal.", "The magnetic orders were compared without spin–orbit coupling, which is strong on W, and can change which is lowest.", "r²SCAN+U can choose the wrong magnetic order, or give one to a crystal that really has none."], "caution": "The crystal's structure or ground state is in some doubt; see the notes after the results.", "structure": {"cell": {"a": 6.908, "b": 10.954, "c": 5.079, "beta": 130.28}, "sites": [["Y", "2a", 0, 0, 0], ["Y", "2b", 0, 0.2693, 0.5], ["W", "2a", 0, 0.5343, 0], ["W", "2b", 0, 0.7272, 0.5], ["O", "4c", 0.147, 0.8394, 0.417], ["O", "4c", 0.1556, 0.4195, 0.8922], ["O", "4c", 0.235, 0.6654, 0.9513], ["O", "4c", 0.2421, 0.6066, 0.4748]], "relaxed_in": "r²SCAN+U (U = 3 eV on W)", "starting_structure": "a calculated one from the Alexandria database"}, "values": {"infrared_active_lines": 33, "strongest_line_cm-1": 542, "its_intensity_km_per_mol": 906, "total_intensity_km_per_mol": 6230, "highest_polar_longitudinal_frequency_cm-1": 857, "lines": [{"frequency_cm-1": 124, "symmetry": "A (∥ b)", "relative_intensity": 0, "raman_active": true, "kinetic_energy": "W 72%, Y 17%"}, {"frequency_cm-1": 126, "symmetry": "B (⊥ b)", "relative_intensity": 0, "raman_active": true, "kinetic_energy": "W 70%, Y 23%"}, {"frequency_cm-1": 133, "symmetry": "B (⊥ b)", "relative_intensity": 12, "raman_active": true, "kinetic_energy": "W 41%, Y 33%, O 27%"}, {"frequency_cm-1": 158, "symmetry": "B (⊥ b)", "relative_intensity": 24, "raman_active": true, "kinetic_energy": "Y 44%, O 32%, W 24%"}, {"frequency_cm-1": 166, "symmetry": "A (∥ b)", "relative_intensity": 3, "raman_active": true, "kinetic_energy": "Y 64%, W 31%"}, {"frequency_cm-1": 180, "symmetry": "B (⊥ b)", "relative_intensity": 8, "raman_active": true, "kinetic_energy": "W 40%, Y 37%, O 24%"}, {"frequency_cm-1": 193, "symmetry": "B (⊥ b)", "relative_intensity": 28, "raman_active": true, "kinetic_energy": "Y 52%, O 39%"}, {"frequency_cm-1": 200, "symmetry": "B (⊥ b)", "relative_intensity": 61, "raman_active": true, "kinetic_energy": "Y 53%, O 39%"}, {"frequency_cm-1": 215, "symmetry": "A (∥ b)", "relative_intensity": 0, "raman_active": true, "kinetic_energy": "Y 69%, O 24%"}, {"frequency_cm-1": 224, "symmetry": "B (⊥ b)", "relative_intensity": 22, "raman_active": true, "kinetic_energy": "O 40%, W 33%, Y 28%"}, {"frequency_cm-1": 226, "symmetry": "B (⊥ b)", "relative_intensity": 6, "raman_active": true, "kinetic_energy": "Y 59%, W 30%"}, {"frequency_cm-1": 248, "symmetry": "A (∥ b)", "relative_intensity": 0, "raman_active": true, "kinetic_energy": "O 86%"}, {"frequency_cm-1": 266, "symmetry": "A (∥ b)", "relative_intensity": 59, "raman_active": true, "kinetic_energy": "O 87%"}, {"frequency_cm-1": 280, "symmetry": "A (∥ b)", "relative_intensity": 0, "raman_active": true, "kinetic_energy": "O 96%"}, {"frequency_cm-1": 290, "symmetry": "B (⊥ b)", "relative_intensity": 10, "raman_active": true, "kinetic_energy": "O 94%"}, {"frequency_cm-1": 333, "symmetry": "B (⊥ b)", "relative_intensity": 36, "raman_active": true, "kinetic_energy": "O 93%"}, {"frequency_cm-1": 333, "symmetry": "A (∥ b)", "relative_intensity": 0, "raman_active": true, "kinetic_energy": "O 98%"}, {"frequency_cm-1": 352, "symmetry": "A (∥ b)", "relative_intensity": 11, "raman_active": true, "kinetic_energy": "O 93%"}, {"frequency_cm-1": 360, "symmetry": "B (⊥ b)", "relative_intensity": 16, "raman_active": true, "kinetic_energy": "O 95%"}, {"frequency_cm-1": 382, "symmetry": "B (⊥ b)", "relative_intensity": 10, "raman_active": true, "kinetic_energy": "O 92%"}, {"frequency_cm-1": 422, "symmetry": "B (⊥ b)", "relative_intensity": 6, "raman_active": true, "kinetic_energy": "O 97%"}, {"frequency_cm-1": 432, "symmetry": "A (∥ b)", "relative_intensity": 44, "raman_active": true, "kinetic_energy": "O 94%"}, {"frequency_cm-1": 447, "symmetry": "B (⊥ b)", "relative_intensity": 6, "raman_active": true, "kinetic_energy": "O 98%"}, {"frequency_cm-1": 476, "symmetry": "A (∥ b)", "relative_intensity": 0, "raman_active": true, "kinetic_energy": "O 99%"}, {"frequency_cm-1": 540, "symmetry": "A (∥ b)", "relative_intensity": 6, "raman_active": true, "kinetic_energy": "O 99%"}, {"frequency_cm-1": 542, "symmetry": "B (⊥ b)", "relative_intensity": 100, "raman_active": true, "kinetic_energy": "O 88%", "motion": "stretches W–O"}, {"frequency_cm-1": 558, "symmetry": "B (⊥ b)", "relative_intensity": 62, "raman_active": true, "kinetic_energy": "O 97%", "motion": "stretches W–O"}, {"frequency_cm-1": 608, "symmetry": "A (∥ b)", "relative_intensity": 41, "raman_active": true, "kinetic_energy": "O 97%", "motion": "stretches W–O"}, {"frequency_cm-1": 658, "symmetry": "B (⊥ b)", "relative_intensity": 21, "raman_active": true, "kinetic_energy": "O 95%", "motion": "stretches W–O"}, {"frequency_cm-1": 671, "symmetry": "A (∥ b)", "relative_intensity": 37, "raman_active": true, "kinetic_energy": "O 97%", "motion": "stretches W–O"}, {"frequency_cm-1": 711, "symmetry": "A (∥ b)", "relative_intensity": 2, "raman_active": true, "kinetic_energy": "O 96%", "motion": "stretches W–O"}, {"frequency_cm-1": 733, "symmetry": "B (⊥ b)", "relative_intensity": 46, "raman_active": true, "kinetic_energy": "O 93%", "motion": "stretches W–O"}, {"frequency_cm-1": 845, "symmetry": "A (∥ b)", "relative_intensity": 11, "raman_active": true, "kinetic_energy": "O 98%", "motion": "stretches W–O"}]}, "ground_state": {"method": "r²SCAN+U", "program": "dft", "energy_above_hull_meV_per_atom": 46, "magnetic_order": "antiferromagnetic"}, "notes_on_the_results": {"notes": ["The Born charges, as means over directions and each element's atoms, are 4.23 for Y, 5.48 for W and −2.43 for O. A line's dipole needn't follow from the mean Born charges, since their principal values run from 2.98 to 7.68 for W and from −4.24 to −1.19 for O.", "The remaining notes are on the crystal's structure and ground state.", "Another structure of this formula, one built by analogy in space group P2/c, lies 42 meV per atom below the crystal."]}, "run_times": {"this_property": ["r²SCAN+U finite-difference Γ-point phonons with their ground state (24 atoms, 72 k-points, spin-polarised): 18 min on 16 vCPUs (AMD EPYC).", "r²SCAN+U single point with Berry-phase polarisation, 37 runs (24 atoms, 180 k-points, spin-polarised): 46 s to 1.8 min each on 16 vCPUs, summing to 45 min.", "HSE06 single point (24 atoms, 30 k-points, spin-polarised): 3.8 min on 16 vCPUs (AMD EPYC).", "HSE06 DFPT permittivity and Born charges with their ground state (24 atoms, 30 k-points, further k-points of its own for the field's response, spin-polarised): 11 min on 32 vCPUs (AMD EPYC).", "Together these used 24 vCPU-hours."]}}